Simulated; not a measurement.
{"formula": "HfTiO4", "space_group": "I4_1md", "property": "electric field gradients and quadrupole couplings", "method": {"name": "r²SCAN", "program": "dft", "known_error": "In our tests on 74 crystals, 83 quadrupole couplings of various elements lay typically 10% from the measured ones, and within 25% four times in five, though small ones can be far off."}, "notes": ["The gradients are for atoms at rest. Vzz is the tensor's principal value of largest size. A coupling is the size of eQVzz/h, for the isotope's tabulated quadrupole moment Q (Stone, IAEA, INDC(NDS)-0833, 2021). A site's number counts its element's sites in the structure's order.", "Spin–orbit coupling is left out, which can move the gradients at and beside Hf. In our tests it moved some heavy elements' by next to nothing, and Bi's in Bi₂Se₃ by over half.", "The remaining notes are on the crystal's structure and ground state.", "The gap in r²SCAN is typically 20 to 30% too narrow, by our tests."], "caution": "Some of these results are doubtful; see the notes after them.", "values": {"sites": {"Hf": {"Vzz_1e21_V_per_m2": 21.5, "asymmetry": 0.34, "isotope": "177Hf", "quadrupole_coupling_size_MHz": 1752, "highest_NQR_line_MHz": 371}, "Ti": {"Vzz_1e21_V_per_m2": 3.43, "asymmetry": 0.68, "Vzz_axis": "at right angles to c (towards a neighbouring O)", "isotope": "49Ti", "quadrupole_coupling_size_MHz": 20.5, "highest_NQR_line_MHz": 4.17}, "O1": {"Vzz_1e21_V_per_m2": -2.18, "asymmetry": 0.87, "isotope": "17O", "quadrupole_coupling_size_MHz": 1.35, "highest_NQR_line_MHz": 0.364}, "O2": {"Vzz_1e21_V_per_m2": 2.83, "asymmetry": 0.44, "isotope": "17O", "quadrupole_coupling_size_MHz": 1.75, "highest_NQR_line_MHz": 0.507}}}, "structure": {"cell": {"a": 6.678, "c": 6.177}, "sites": [["Hf", "4a", 0, 0, 0], ["Ti", "4a", 0, 0, 0.4995], ["O", "8b", 0, 0.1923, 0.2641], ["O", "8b", 0, 0.1966, 0.7374]], "relaxed_in": "r²SCAN", "starting_structure": "a calculated one from the Alexandria database"}, "ground_state": {"method": "r²SCAN", "program": "dft", "energy_above_hull_meV_per_atom": 50, "magnetic_order": "none"}, "notes_on_the_results": {"notes": ["Where the asymmetry is near 1, Vzz's sign and axis say little.", "The remaining notes are on the crystal's structure and ground state.", "Another structure of this formula, one from the Materials Project in space group P1, lies 21 meV per atom below the crystal."]}, "run_times": {"this_property": ["r²SCAN single point with electric field gradients (12 atoms, 256 k-points): 14 s on 4 vCPUs (AMD EPYC)."]}}